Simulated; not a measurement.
{"material": "Pm-3m YZn(110) on C2/m TiO(201)", "family": "joints between two conductors", "design": {"substrate": "TiO", "film": "YZn", "fit": 1}, "method": "One abrupt interface between two stoichiometric slabs in vacuum, at 0 K, with the film strained to the substrate. Indices are on the axes of each space group's standard setting. Each crystal was relaxed beforehand in r²SCAN+rVV10 in VASP. The learned potential PET-MAD ranked its faces and endings, and with D3 chose the arrangement, and but for magnetic metals and some other magnets set the film's thinning and inner displacements and each slab's far face, which DFT holds as they are. r²SCAN+rVV10 in our DFT code (PAW, 480 eV, dipole correction) relaxed up to 6 Å on each side of the interface, and the same atoms of each slab alone, for up to three pairs of endings. The values are those of the pair with the highest work of separation less the cost of its two cuts, which is the potential's less what the bare slabs gain in DFT.", "check_against_measurements": {"summary": "The works were compared with published values for 30 pairs. The 6 pairs of solid elements, whose values rest on estimated surface energies, were 0.27 J/m² off (root mean square), but the 24 of a metal on a carbide, nitride or boride, mostly measured as liquid drops and then raised by 28% (the median by which the solid metals' calculated surface energies exceed their liquids' measured surface tensions), were 1.3 J/m² too high on average, and their differences hardly beat predicting none (1.15 against 1.26 J/m²). The work functions of 41 faces, nearly all of elements, were 0.31 eV off, and 0.11 eV too low on average. Works between other compounds, and the distance, are unchecked. About a fifth of the library was added after this comparison: most of its magnets, ordered alloys and semimetals, every crystal of over 24 atoms, and those with Pr, Nd or a noble gas.", "properties": {"work of separation": {"bar": "missed, with an error in a change of 1.18 J/m², against a bar of 0.45 and 1.44 for predicting no change", "least_change_taken_as_resolved": "1.45 J/m²"}, "contact potential": {"bar": "missed, with an error in a change of 0.41 eV, against a bar of 0.30 and 0.82 for predicting no change", "least_change_taken_as_resolved": "0.45 eV"}}}, "warnings": ["Nothing tests how far the two crystals would react in time, or whether this interface could be grown. Other faces, endings or oxygen contents can give very different values."], "caution": "Some of these results are doubtful; see the notes after them.", "substrate": {"formula": "TiO", "space_group": "C2/m", "lattice_lengths_A": [9.291, 4.128, 5.825], "face": "(201)", "cells_in_the_ending": 1, "outer_planes_before_relaxing": "TiO, TiO at 0.6 Å, Ti at 1.1 Å, TiO at 1.6 Å", "on_the_relaxed_bare_face": "each element's outermost atom lies at a depth of 0.0 Å for O and 0.2 Å for Ti", "bare_work_function_eV": 2.92}, "film": {"formula": "YZn", "space_group": "Pm-3m", "lattice_lengths_A": [3.553, 3.553, 3.553], "face": "(110)", "cells_in_the_ending": 1, "outer_planes_before_relaxing": "YZn, YZn at 2.5 Å", "on_the_relaxed_bare_face": "each element's outermost atom lies at a depth of 0.0 Å for Y and 0.1 Å for Zn", "note": "The lattice lengths are the unstrained crystal's, and the bare levels the strained film's.", "bare_work_function_eV": 3.74}, "fit": "6 cells of YZn(110) on 3 of TiO(201), with [001] along [1-3-2], in 104.9 Å² and 180 atoms; the film is strained by +0.6% and −2.7% in the plane and +0.9% along its normal", "values": {"work_of_separation_J_per_m2": 2.43, "shortest_distance_across_A": 2.32, "contact_potential_eV": 0.82}, "standard_errors": {"work_of_separation_J_per_m2": 0.21, "contact_potential_eV": 0.15, "shortest_distance_across_A": 0.05}, "definitions": {"work_of_separation_J_per_m2": "The energy to part the interface into two relaxed slabs, with the film still strained.", "shortest_distance_across_A": "The shortest distance between an atom of the substrate and one of the film.", "contact_potential_eV": "The film's work function less the substrate's, on the bare faces that join.", "standard_errors": "Rough allowances for tied endings, a field in a slab, charge in r²SCAN's bands or a semimetal's gap on the k-mesh. They aren't statistical, and leave out the method's own error."}, "search": ["the learned potential PET-MAD, with D3's dispersion, relaxed 30 placings of 3 pairs of endings, and has a work of separation of 2.19 J/m² for this one", "TiO ends, before relaxing and in one cell of its face, in TiO, TiO at 0.6 Å, Ti at 1.1 Å, TiO at 1.6 Å", "YZn ends, before relaxing and in one cell of its face, in YZn, YZn at 2.5 Å"], "other_endings": ["in the same DFT with TiO ending in TiO, Ti at 0.6 Å, TiO at 1.1 Å, TiO at 1.6 Å, which ranks 0.28 J/m² behind: contact potential +0.66 eV and work of separation 2.10 J/m², with a bare work function of 3.07 eV for TiO and Y–O nearest across (its joined cell's furthest atom, of Zn, moved 1.75 Å; less sure, for a rearranged joined cell and the start of a reaction or of mixing)", "in the same DFT with TiO ending in TiO, O at 0.6 Å, TiO at 1.1 Å, TiO at 1.6 Å, which ranks 0.37 J/m² behind: contact potential +1.13 eV and work of separation 2.02 J/m², with a bare work function of 2.61 eV for TiO and Zn–O nearest across (its joined cell's furthest atom, of Y, moved 2.65 Å; less sure, for a rearranged joined cell, the start of a reaction or of mixing and a slab that may have changed form)", "another pair of endings ties with the first, in this ranking or in the potential's alone, so its values could have come first"], "bonding": "shortest distance across 2.32 Å (Y–O, the film's atom first); contacts within 1.17 times their covalent radii and 0.7 Å of both atoms' shortest: Y–O 8.6 per nm² at 2.32–2.86 Å, Zn–Ti 15.3 per nm² at 2.54–3.06 Å", "structure": {"cell_A": [[-6.192, -8.467, 0.0], [6.192, -8.467, 0.0], [0.0, 0.0, 38.4]], "symbols": "O Ti O O Ti Ti Ti O O Ti O Ti O O Ti Ti Ti O O Ti O Ti O O Ti Ti Ti O O Ti O Ti O O Ti Ti Ti O O Ti O Ti O O Ti Ti Ti O O Ti O Ti O O Ti Ti Ti O O Ti O Ti O O Ti Ti Ti O O Ti O Ti O O Ti Ti Ti O O Ti O Ti O O Ti Ti Ti O O Ti O Ti O O Ti Ti Ti O O Ti O Ti O O Ti Ti Ti O O Ti O Ti O O Ti Ti Ti O O Ti Y Zn Y Zn Y Zn Y Zn Y Zn Y Zn Y Zn Y Zn Y Zn Y Zn Y Zn Y Zn Y Zn Y Zn Y Zn Y Zn Y Zn Y Zn Y Zn Y Zn Y Zn Y Zn Y Zn Y Zn Y Zn Y Zn Y Zn Y Zn Y Zn Y Zn", "substrate_atoms": 120, "positions_from_the_learned_potential_A": [[4.12, -9.22, 7.46], [4.12, -10.95, 7.96], [-0.01, -2.7, 7.85], [-2.07, -4.61, 8.11], [-0.01, -4.64, 8.52], [-2.07, -6.41, 8.97], [-0.0, -8.32, 9.11], [-2.07, -8.42, 9.33], [4.12, -10.41, 9.83], [-0.0, -1.99, 9.83], [-0.01, -3.96, 10.34], [-0.0, -5.95, 10.8], [-2.07, -5.98, 10.94], [-0.0, -7.96, 11.3], [-2.06, -8.02, 11.44], [4.12, -9.93, 11.87], [-0.0, -3.36, 12.26], [-2.07, -3.45, 12.41], [0.0, -5.38, 12.81], [-2.06, -5.45, 12.94], [-2.06, -7.44, 13.37], [-0.0, -0.95, 13.8], [4.13, -9.45, 13.88], [0.01, -2.96, 14.35], [-2.06, -3.02, 14.47], [0.0, -4.95, 14.87], [-2.06, -6.87, 15.31], [0.01, -6.92, 15.41], [-0.01, -0.41, 15.83], [4.12, -8.94, 15.92], [4.1, -10.9, 16.4], [-2.03, -4.43, 16.79], [0.04, -4.52, 16.9], [-2.04, -6.41, 17.44], [0.03, -6.6, 17.57], [-2.07, -8.43, 17.82], [4.11, -10.26, 18.4], [-0.03, -1.88, 18.23], [-2.0, -3.92, 18.82], [-0.02, -3.74, 18.72], [-4.14, -9.22, 7.46], [-4.14, -10.95, 7.96], [-2.07, -11.16, 7.85], [2.06, -4.61, 8.11], [-2.07, -13.11, 8.52], [2.05, -6.41, 8.97], [4.12, -8.32, 9.11], [2.06, -8.42, 9.33], [-4.13, -10.41, 9.83], [-2.07, -10.46, 9.83], [-2.07, -12.43, 10.34], [4.13, -5.95, 10.8], [2.06, -5.98, 10.94], [4.13, -7.96, 11.3], [2.06, -8.02, 11.44], [-4.14, -9.93, 11.87], [-2.07, -11.83, 12.26], [2.06, -3.45, 12.41], [-2.06, -13.84, 12.81], [2.06, -5.45, 12.94], [2.06, -7.44, 13.37], [-2.06, -9.42, 13.8], [-4.13, -9.47, 13.87], [-2.06, -11.43, 14.34], [2.07, -3.03, 14.48], [-2.07, -13.41, 14.88], [2.07, -6.86, 15.3], [4.13, -6.92, 15.43], [-2.06, -8.89, 15.83], [-4.14, -8.93, 15.89], [-4.11, -10.91, 16.38], [2.1, -4.42, 16.89], [-2.06, -12.96, 16.96], [2.07, -6.43, 17.37], [4.12, -6.58, 17.57], [2.06, -8.44, 17.9], [-4.16, -10.25, 18.3], [-2.07, -10.31, 18.47], [2.04, -3.82, 18.89], [-2.12, -12.23, 18.9], [-0.01, -9.22, 7.46], [-0.01, -10.95, 7.96], [2.06, -11.16, 7.85], [-0.0, -13.08, 8.11], [2.06, -13.11, 8.52], [-0.01, -14.88, 8.97], [-4.13, -8.32, 9.11], [-0.0, -16.88, 9.33], [-0.0, -10.41, 9.83], [2.06, -10.46, 9.83], [2.06, -12.43, 10.34], [-4.13, -5.95, 10.8], [-0.0, -14.44, 10.94], [-4.13, -7.96, 11.3], [-0.0, -16.49, 11.44], [-0.01, -9.93, 11.87], [2.06, -11.83, 12.26], [-0.0, -11.92, 12.41], [2.06, -13.84, 12.81], [-0.0, -13.92, 12.94], [-0.0, -15.91, 13.37], [2.07, -9.42, 13.8], [0.0, -9.46, 13.87], [2.07, -11.43, 14.34], [-0.0, -11.5, 14.47], [2.06, -13.42, 14.85], [-0.0, -15.32, 15.32], [-4.13, -6.94, 15.36], [2.07, -8.89, 15.85], [0.01, -8.91, 15.89], [-0.01, -10.91, 16.36], [-0.01, -12.89, 16.89], [2.07, -12.96, 16.81], [-0.0, -14.87, 17.45], [-4.12, -6.56, 17.47], [6.14, -8.42, 17.86], [-0.05, -10.28, 18.22], [2.02, -10.36, 18.45], [0.11, -12.25, 18.92], [2.23, -12.29, 18.62], [-2.76, -8.93, 30.94], [-3.78, -6.11, 30.88], [-4.82, -7.51, 28.41], [-1.72, -7.51, 28.47], [-2.76, -8.92, 25.91], [-3.79, -6.1, 25.91], [-4.76, -7.65, 23.09], [-1.75, -7.34, 23.25], [-2.18, -9.4, 20.92], [-4.24, -8.0, 19.7], [-0.69, -6.11, 30.94], [-1.72, -3.28, 30.88], [-2.76, -4.69, 28.41], [0.34, -4.69, 28.47], [-0.69, -6.1, 25.91], [-1.73, -3.28, 25.91], [-2.99, -4.62, 23.34], [0.01, -4.93, 23.11], [-2.15, -5.89, 20.13], [-1.94, -2.69, 21.1], [1.37, -11.75, 30.94], [0.34, -8.93, 30.88], [-0.69, -10.33, 28.41], [2.41, -10.33, 28.47], [1.37, -11.74, 25.91], [0.34, -8.92, 25.91], [-0.67, -10.44, 23.63], [2.58, -10.21, 23.43], [1.33, -10.73, 20.91], [0.18, -8.15, 19.87], [1.37, -3.28, 30.94], [-5.85, -8.93, 30.88], [-0.69, -1.87, 28.41], [-3.78, -10.33, 28.47], [1.37, -3.28, 25.91], [-5.85, -8.92, 25.91], [-0.63, -1.92, 23.47], [-3.65, -10.41, 23.54], [1.67, -3.34, 21.16], [0.02, -0.8, 20.68], [3.44, -8.93, 30.94], [2.41, -6.11, 30.88], [1.37, -7.51, 28.41], [4.47, -7.51, 28.47], [3.43, -8.92, 25.91], [2.4, -6.1, 25.91], [1.18, -7.64, 23.18], [4.58, -7.58, 23.45], [3.64, -7.67, 20.66], [0.77, -5.99, 20.64], [-0.69, -14.57, 30.94], [-1.72, -11.75, 30.88], [-2.76, -13.15, 28.41], [0.34, -13.15, 28.47], [-0.69, -14.57, 25.91], [-1.73, -11.74, 25.91], [3.29, -4.96, 23.44], [0.19, -13.28, 23.14], [0.25, -14.23, 20.1], [-1.47, -12.16, 21.43]], "relaxed_positions_A": [[4.12, -9.22, 7.46], [4.12, -10.95, 7.96], [-0.01, -2.7, 7.85], [-2.07, -4.61, 8.11], [-0.01, -4.64, 8.52], [-2.07, -6.41, 8.97], [-0.0, -8.32, 9.11], [-2.07, -8.42, 9.33], [4.12, -10.41, 9.83], [-0.0, -1.99, 9.83], [-0.01, -3.96, 10.34], [-0.0, -5.95, 10.8], [-2.07, -5.98, 10.94], [-0.0, -7.96, 11.3], [-2.06, -8.02, 11.44], [4.12, -9.93, 11.87], [-0.0, -3.36, 12.26], [-2.07, -3.45, 12.41], [0.0, -5.38, 12.81], [-2.06, -5.45, 12.94], [-2.06, -7.44, 13.37], [-0.01, -0.96, 13.79], [4.13, -9.51, 13.91], [-0.0, -2.98, 14.32], [-2.06, -3.08, 14.51], [0.0, -4.97, 14.89], [-2.06, -6.86, 15.28], [0.0, -6.96, 15.43], [-0.01, -0.43, 15.84], [4.12, -8.96, 15.99], [4.13, -10.96, 16.43], [-2.05, -4.48, 16.78], [0.01, -4.58, 16.92], [-2.06, -6.46, 17.42], [-0.0, -6.68, 17.56], [-2.07, -8.48, 17.85], [4.12, -10.43, 18.41], [0.0, -1.9, 18.56], [-2.03, -4.06, 18.78], [-0.01, -3.87, 18.83], [-4.14, -9.22, 7.46], [-4.14, -10.95, 7.96], [-2.07, -11.16, 7.85], [2.06, -4.61, 8.11], [-2.07, -13.11, 8.52], [2.05, -6.41, 8.97], [4.12, -8.32, 9.11], [2.06, -8.42, 9.33], [-4.13, -10.41, 9.83], [-2.07, -10.46, 9.83], [-2.07, -12.43, 10.34], [4.13, -5.95, 10.8], [2.06, -5.98, 10.94], [4.13, -7.96, 11.3], [2.06, -8.02, 11.44], [-4.14, -9.93, 11.87], [-2.07, -11.83, 12.26], [2.06, -3.45, 12.41], [-2.06, -13.84, 12.81], [2.06, -5.45, 12.94], [2.06, -7.44, 13.37], [-2.06, -9.43, 13.78], [-4.13, -9.5, 13.9], [-2.06, -11.44, 14.32], [2.06, -3.07, 14.5], [-2.06, -13.44, 14.89], [2.07, -6.88, 15.29], [4.13, -6.96, 15.42], [-2.06, -8.9, 15.85], [-4.13, -8.95, 15.97], [-4.13, -10.95, 16.41], [2.07, -4.46, 16.8], [-2.06, -13.02, 16.9], [2.06, -6.46, 17.46], [4.14, -6.64, 17.54], [2.08, -8.51, 17.87], [-4.14, -10.35, 18.32], [-2.08, -10.34, 18.66], [2.08, -3.93, 18.78], [-2.05, -12.3, 18.78], [-0.01, -9.22, 7.46], [-0.01, -10.95, 7.96], [2.06, -11.16, 7.85], [-0.0, -13.08, 8.11], [2.06, -13.11, 8.52], [-0.01, -14.88, 8.97], [-4.13, -8.32, 9.11], [-0.0, -16.88, 9.33], [-0.0, -10.41, 9.83], [2.06, -10.46, 9.83], [2.06, -12.43, 10.34], [-4.13, -5.95, 10.8], [-0.0, -14.44, 10.94], [-4.13, -7.96, 11.3], [-0.0, -16.49, 11.44], [-0.01, -9.93, 11.87], [2.06, -11.83, 12.26], [-0.0, -11.92, 12.41], [2.06, -13.84, 12.81], [0.0, -13.92, 12.94], [0.0, -15.91, 13.37], [2.06, -9.43, 13.79], [-0.0, -9.51, 13.91], [2.06, -11.44, 14.32], [-0.0, -11.54, 14.52], [2.06, -13.43, 14.9], [-0.0, -15.33, 15.27], [-4.13, -6.95, 15.42], [2.06, -8.92, 15.86], [-0.0, -8.96, 15.98], [-0.0, -10.95, 16.44], [0.01, -12.92, 16.87], [2.07, -13.01, 16.94], [-0.0, -14.92, 17.41], [-4.13, -6.63, 17.54], [6.17, -8.47, 17.84], [-0.01, -10.37, 18.37], [2.05, -10.38, 18.64], [0.04, -12.4, 18.88], [2.14, -12.35, 18.85], [-3.67, -9.11, 31.11], [-4.7, -6.29, 31.04], [-5.73, -7.7, 28.58], [-2.63, -7.7, 28.64], [-3.67, -9.11, 26.07], [-4.7, -6.29, 26.07], [-5.54, -7.64, 23.5], [-2.49, -7.57, 23.42], [-2.31, -9.56, 20.95], [-4.2, -7.96, 19.71], [-1.6, -6.29, 31.11], [-2.63, -3.47, 31.04], [-3.67, -4.87, 28.58], [-0.57, -4.87, 28.64], [-1.61, -6.29, 26.07], [-2.64, -3.46, 26.07], [-3.85, -4.69, 23.2], [-0.88, -4.88, 23.6], [-2.0, -6.02, 20.17], [-2.17, -3.26, 21.18], [0.46, -11.94, 31.11], [-0.57, -9.11, 31.04], [-1.6, -10.52, 28.58], [1.5, -10.52, 28.64], [0.46, -11.93, 26.07], [-0.58, -9.11, 26.07], [-1.45, -10.58, 23.75], [1.46, -10.42, 23.74], [2.06, -9.66, 20.98], [-0.01, -8.07, 19.79], [0.46, -3.47, 31.11], [-6.76, -9.11, 31.04], [-1.6, -2.05, 28.58], [-4.7, -10.52, 28.64], [0.46, -3.46, 26.07], [-6.77, -9.11, 26.07], [-1.62, -1.82, 23.65], [-4.64, -10.5, 23.36], [0.06, -1.25, 20.84], [-2.04, 0.43, 19.74], [2.52, -9.11, 31.11], [1.49, -6.29, 31.04], [0.46, -7.7, 28.58], [3.56, -7.7, 28.64], [2.52, -9.11, 26.07], [1.49, -6.29, 26.07], [0.45, -7.54, 23.18], [3.89, -7.35, 22.38], [2.09, -5.92, 20.01], [0.24, -4.15, 21.58], [-1.6, -14.76, 31.11], [-2.63, -11.94, 31.04], [-3.67, -13.34, 28.58], [-0.57, -13.34, 28.64], [-1.61, -14.75, 26.07], [-2.64, -11.93, 26.07], [2.45, -4.87, 23.59], [-0.67, -13.5, 23.32], [-0.04, -14.31, 20.2], [-2.03, -12.49, 21.46]], "largest_force_eV_per_A": 0.042}, "notes_on_the_results": {"warnings": ["The joined cell has rearranged, moving an atom of Y in YZn by 3.4 Å, and another search could end elsewhere."]}, "run_times": ["structure search with the learned potential PET-MAD and D3 (180 atoms): 400 s on 16 vCPUs (AMD EPYC).", "r²SCAN+rVV10 relaxation of a slab in our DFT code, 8 runs (60 to 180 atoms): 33 to 2,036 s each on 16 vCPUs (AMD EPYC, Intel Xeon).", "r²SCAN+rVV10 single point of a slab in our DFT code, 3 runs (180 atoms): 210 to 389 s each on 60 vCPUs (AMD EPYC, Intel Xeon).", "r²SCAN+rVV10 single point of a slab in our DFT code, 4 runs (60 to 120 atoms): 152 to 201 s each on 16 vCPUs (AMD EPYC, Intel Xeon)."]}